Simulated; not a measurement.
{"formula": "InAl2As3", "space_group": "Cc", "property": "point defect", "of": {"defect": "Si on Al's site", "site": ["Al", "4a", 0.0006, 0.4172, 1]}, "method": {"name": "HSE06 supercell at one k-point, with the atoms held where r²SCAN+rVV10 left them after a search in PBEsol, and corrected for its size", "program": "VASP 6.6.1, with our DFT code for the band gap and the permittivities, and pydefect 0.10.1 for the correction", "known_error": "Twenty donors' levels were 0.13 eV from measured ones on average, but the eight deeper than 0.1 eV were 0.3 off and the worst 1.2."}, "notes": ["Charges from +1 to −1 were calculated, in a supercell of 48 atoms whose images lie 10.8 Å apart. There, at one mean-value k-point, away from Γ, VASP relaxed eleven defect structures with PBEsol, and then, with r²SCAN+rVV10, the best at each charge that the defect held. A relaxation stops, often at its first step in the second functional, once it is predicted to gain under 4 meV more in the first or 8 meV in the second, and that gain is counted. One that runs out of steps may have up to 50 meV left. The size correction (after Kumagai and Oba) uses a static permittivity of 11.4 to 11.6 by axis. Of two sites it is on the one that is lowest at a charge of +1, by 0.04 eV in PBEsol. Its other charges were started only there, and on another site its levels may differ.", "Only the nearest neighbours are listed, so longer bonds may be left out.", "A shallow level's depth isn't the hybrid's own, since the model takes its mass and permittivity from the study in r²SCAN.", "The remaining notes are on the crystal's structure and ground state.", "The gap in r²SCAN+rVV10 is typically 20 to 30% too narrow, by our tests."], "structure": {"cell": {"a": 7.094, "b": 12.304, "c": 7.09, "beta": 109.35}, "sites": [["In", "4a", 0, 0.0862, 0], ["Al", "4a", 0.0007, 0.2534, 0.5007], ["Al", "4a", 0.0006, 0.4172, 1], ["As", "4a", 0.1075, 0.4178, 0.3675], ["As", "4a", 0.1329, 0.2605, 0.8693], ["As", "4a", 0.1367, 0.0926, 0.3901]], "relaxed_in": "r²SCAN+rVV10", "starting_structure": "a calculated one from the Alexandria database"}, "values": {"host_band_gap_eV": 2.04, "stable_charges": [1, 0], "transition_levels": [{"charges": "+1/0", "above_valence_band_eV": 2.02, "below_conduction_band_eV": 0.01, "kind": "shallow donor"}]}, "ground_state": {"method": "r²SCAN+rVV10", "program": "our DFT code", "energy_above_hull_meV_per_atom": 3, "magnetic_order": "none"}, "notes_on_the_results": {"notes": ["VASP then ran HSE06 on three of the defect's structures and on the perfect cell, with the atoms held. Those are the states that were stable in r²SCAN or might become so, and the hybrid hasn't tested any other charge. The valence-band top is the perfect cell's highest level, moved by r²SCAN's step from its k-point to the true top, and the gap of 2.0 eV is HSE06's by our DFT code.", "As the Fermi level rises through the gap, the defect's charge goes from +1 to 0. (+1/0) is shallow: no deeper state of its electron was found, and a hydrogen-like model with a calculated band mass of 0.12 free-electron masses binds it by roughly 0.012 eV. No negative state was found to be stable in the gap (though the crossing (+1/−1) lies only 0.04 eV inside the conduction band).", "Counting from the valence-band top, the study from r²SCAN+rVV10's energies, in the same gap, has (+1/−1) at 2.00 eV.", "At a charge of +1, it has 4 As at 2.38 to 2.41 Å, where Al had 4 As at 2.45 Å."]}, "run_times": {"this_property": ["Our DFT code, r²SCAN single point, 2 runs (12 atoms): 22 s (36 k-points) and 24 s (135 k-points) on 4 vCPUs.", "Our DFT code, r²SCAN single point with band energies, 3 runs (12 atoms): from 26 s (4×4×4 k-mesh, bands at 4 k-points) to 30 s (36 k-points, bands at 64 k-points) on 4 vCPUs (Intel Xeon), summing to 83 s.", "Our DFT code, HSE06 single point with band energies (12 atoms, 36 k-points, bands at 2 k-points): 85 s on 16 vCPUs (AMD EPYC).", "Our DFT code, r²SCAN DFPT Γ-point phonons, permittivity and Born charges with their ground state (12 atoms, 60 k-points, 6×6×6 k-mesh for the density and further k-points of its own for the field's response): 10 min on 4 vCPUs (Intel Xeon 6975P-C).", "pydefect, finite-size charge corrections, 12 runs: 2 to 3 s each on 4 vCPUs, summing to 28 s.", "Its runs, timed or not, include those on the perfect crystal, and the semilocal search for the defect's structures."]}}